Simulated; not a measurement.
{"formula": "Sb2Se3", "space_group": "Pnma", "property": "the optical frequencies, with the atoms that move in each", "method": {"name": "lattice dynamics at Γ, starting from the crystal as relaxed in SCAN", "program": "VASP 6.6.1", "run_in": "SCAN", "as_run": ["VASP calculated the vibrations at Γ from displacements in SCAN, for the relaxed crystal."], "in_general": "The harmonic frequencies at the zone centre of the primitive cell are calculated in the ground state's own method and magnetic order, for a metal or an insulator. They leave out the longitudinal shift, anharmonicity and the rest of the zone, so they can't show that a crystal is stable. Against 15 or more crystals' measurements, r²SCAN's and HSE06's highest frequency was typically 2 or 3% off, more if soft. Our DFT code gives the force constants, or VASP the forces on displaced atoms, from which our own scripts take them. The scripts impose the crystal's symmetry and the acoustic sum rule, and find the modes."}, "notes": ["VASP calculated the vibrations at Γ from displacements in SCAN, for the relaxed crystal."], "caution": "Some of these results are doubtful; see the notes after them.", "values": {"lowest_optical_vibration_at_Γ_in_cm⁻¹": 6, "highest_vibration_at_Γ_without_the_longitudinal_shift_in_cm⁻¹": 224}, "structure": {"cell": {"a": 12.359, "b": 3.996, "c": 11.509}, "sites": [["Sb", "4c", 0.0333, 0.25, 0.1679], ["Sb", "4c", 0.3602, 0.25, 0.9606], ["Se", "4c", 0.0519, 0.25, 0.6337], ["Se", "4c", 0.2086, 0.25, 0.3064], ["Se", "4c", 0.3708, 0.25, 0.5491]], "relaxed_in": "SCAN", "starting_structure": "a measured one from the Crystallography Open Database"}, "notes_on_the_results": {"notes": ["Optical vibrations at Γ in cm⁻¹, each with the element that has the largest share of its kinetic energy: 6 (54% Sb), 29 (57% Sb), 32 (55% Sb), 34 (71% Sb), 41 (77% Sb), 44 (83% Sb), 46 (84% Sb), 47 (80% Sb), 48 (80% Sb), 49 (54% Se), 51 (52% Sb), 53 (79% Sb), 53 (78% Sb), 56 (56% Sb), 58 (65% Sb), 60 (57% Sb), 67 (57% Sb), 80 (52% Se), 80 (59% Se), 82 (50% Se), 84 (63% Se), 87 (59% Se), 89 (70% Se), 96 (64% Sb), 96 (68% Se), 99 (88% Se), 102 (54% Se), 103 (98% Se), 106 (98% Se), 108 (96% Se), 110 (93% Se), 120 (98% Se), 121 (98% Se), 126 (86% Se), 128 (88% Se), 128 (89% Se), 131 (89% Se), 143 (73% Se), 144 (73% Se), 146 (77% Se), 146 (78% Se), 154 (87% Se), 158 (86% Se), 169 (73% Se), 172 (72% Se), 179 (73% Se), 182 (72% Se), 182 (51% Se), 182 (52% Se), 185 (68% Se), 197 (63% Se), 199 (61% Se), 203 (63% Se), 207 (57% Se), 209 (57% Se), 219 (56% Se), 224 (58% Se). In a polar crystal these are the transverse frequencies.", "The lowest frequency is too near zero to tell whether the crystal would distort, since for such a vibration a real one under 20 cm⁻¹ can't be told from an imaginary one.", "Each element's frequency in cm⁻¹, if one of its atoms moved in every primitive cell, all in step, with the other atoms held, as a root mean square over sites and directions: Sb 111 and Se 132. That leaves out the forces between an atom and its own copies, the nearest 4.0 Å away, so an atom that moved alone could be far faster. The root mean square of all the frequencies at Γ, with the three acoustic ones as zero, is 124 cm⁻¹."], "on_the_method": {"caveats": ["The lowest frequency is too near zero to tell whether the crystal would distort, since for such a vibration a real one under 20 cm⁻¹ can't be told from an imaginary one."]}}, "run_times": {"this_calculation": ["VASP, SCAN forces in one displaced cell for Γ phonons, 40 runs (20 atoms): from 6.6 min (40 k-points) to 65 min (162 k-points) on 16 vCPUs, summing to 15 h."]}}